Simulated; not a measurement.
{"formula": "In3GaAs4", "space_group": "P-43m", "property": "quasiparticle band gap", "method": {"name": "G₀W₀ from HSE06, without phonons or spin–orbit coupling, but for the values that name the coupling", "program": "dft", "known_error": "In our tests on six crystals whose gaps in r²SCAN are too narrow to start from, G₀W₀ from HSE06 without spin–orbit coupling was 0.1 to 0.5 eV wider than the measured gap."}, "notes": ["For the gap with spin–orbit coupling, each band edge is moved as the coupling moves it in r²SCAN.", "The DFT code gives the quasiparticle levels, and our own scripts extrapolate them in plane waves and k-points and interpolate them onto a denser mesh of k-points."], "values": {"band_gap_eV": 0.69, "gap_type": "direct", "valence_top_at": "Γ", "conduction_bottom_at": "Γ", "least_direct_gap_eV": 0.69, "numerical_error_eV": 0.06, "quasiparticle_weight_at_valence_top": 0.76, "quasiparticle_weight_at_conduction_bottom": 0.78, "gap_between_the_same_states_in_HSE06_eV": 0.58, "gap_between_the_same_states_with_bare_exchange_eV": 4.8, "band_gap_with_spin_orbit_eV": 0.58, "least_direct_gap_with_spin_orbit_eV": 0.58}, "measured": ["Measured on In3GaAs4 (alloy, F-43m): band gap 0.57 eV (13 K, photoluminescence).", "Measured on In0.75Ga0.25As (alloy, F-43m): band gap 0.57 eV (12 K, band-to-band photoluminescence peak)."], "structure": {"cell": {"a": 5.973}, "sites": [["In", "3c", 0, 0.5, 0.5], ["Ga", "1a", 0, 0, 0], ["As", "4e", 0.2395, 0.2395, 0.2395]], "relaxed_in": "r²SCAN+rVV10", "starting_structure": "an ordered model of a disordered alloy, made by putting other elements into a structure from the Materials Project or the Crystallography Open Database and relaxing it with the learned potential PET-OMat"}, "ground_state": {"method": "r²SCAN+rVV10", "program": "dft", "energy_above_hull_meV_per_atom": 15, "band_gap_eV": 0.26, "magnetic_order": "none"}, "notes_on_the_results": {"notes": ["On 125 k-points, with the screening and the empty bands cut off at 100 eV, G₀W₀'s gap is an unconverged 0.78 eV. Extrapolating the mesh, from 54 and 125 points, changes that by +0.02 eV. Extrapolating the basis, by runs with harder PAW files and cutoffs of up to 260 eV on a coarser mesh, and by a remainder that is fitted to higher cutoffs in small cells, changes it by −0.11 eV. The numerical error is about ±0.06 eV, mostly from the basis.", "With the coupling, r²SCAN's least direct gap is 0.18 eV. Its bands are taken not to be inverted, since the states on the gap's two sides don't exchange their weights on the elements."]}, "run_times": {"this_property": ["G₀W₀@HSE06 quasiparticle energies with their ground state, 5 runs (8 atoms): from 19 s (4 k-points, 593 bands, 105 eV screening cutoff) to 57 s (5×5×5 k-mesh, 540 bands, 100 eV screening cutoff) on 16 vCPUs (AMD EPYC), summing to 3.1 min.", "G₀W₀@HSE06 quasiparticle energies with their ground state (8 atoms, 4 k-points, 540 bands, 100 eV screening cutoff): 10 s on 4 vCPUs (AMD EPYC).", "r²SCAN+rVV10 single point with band energies (8 atoms, 108 k-points, bands at 15 k-points): 9 s on 4 vCPUs (AMD EPYC).", "r²SCAN single point, 2 runs (8 atoms): 9 s (54 k-points) and 15 s (256 k-points) on 4 vCPUs (Intel Xeon).", "r²SCAN single point with band energies, 4 runs (8 atoms): from 7 s (5×5×5 k-mesh, bands at 6 k-points) to 16 s (108 k-points, bands at 51 k-points) on 4 vCPUs, summing to 45 s.", "r²SCAN+SOC single point with band energies (8 atoms, 5×5×5 k-mesh, with a search for the band edges over many further k-points): 10 s on 16 vCPUs (AMD EPYC).", "r²SCAN+SOC single point with band energies (8 atoms, 5×5×5 k-mesh, bands at 6 k-points): 19 s on 4 vCPUs (AMD EPYC).", "Together these used 60 vCPU-minutes."]}}